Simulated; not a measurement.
{"material": "amorphous SiO₂/largely crystalline HfO₂ with an oxide layer of 75% Li and 25% Al", "family": "dipole layers between amorphous silica and largely crystalline hafnia", "design": {"dopant": "Al", "codopant": "Li", "share": 75}, "added_cations_1e14_per_cm2": {"Al": 1.81, "Li": 5.44}, "method": "Learned potentials made this structure. NEP89 quenched the two films, and PET-MAD relaxed them, and then, with every mass set to 25 u, melted the middle of the stack at 5000 K, held it at 3200 K for 4.5 ps, cooled it to 1400 K in 9 ps and then to 100 K, and relaxed it. r²SCAN at 500 eV (PAW, Γ point, dipole correction) then relaxed it for up to 12 steps, towards 0.12 eV/Å. Atoms tagged 0 stayed where the potentials put them, and those tagged 2 moved as one body. The undoped stacks' and crystalline oxides' values were calculated beforehand in the DFT code, with the same PAW files. A threshold shift is the vacuum step of a blank, which is the same stack with a layer of HfO₂, less this stack's.", "check_against_measurements": "This method missed its check: for six elements, differences between mean shifts were 0.32 V off, where 0.25 was allowed and predicting no change gives 0.44. That supports a large change's direction, and not its size. The other quantities are unchecked. Measured with Al alone, in other stacks: +40 mV for each 10¹⁴/cm² (Suarez-Segovia et al., IEEE Electron Device Letters), and +0.12 V for 0.56 nm of its oxide (Zheng et al., IEEE Transactions on Electron Devices, 2022). No measured shift was compared for Li.", "limits": "There is no silicon channel, gate metal or fixed charge, and the layer was put at the interface by hand. The potentials have no explicit long-range electrostatics. PET-MAD's energies favour large dipoles more than r²SCAN's do, so it probably exaggerates differences between layers. The slab's free faces can set its gap. The melt's height is fixed by an assumed volume for each oxide, which the added thickness mostly repeats.", "note": "This is one small glass. Its step scatters from glass to glass by 0.6 to 1.2 V, depending on the layer, so only the mean of many is a prediction. A state's shares are as the DFT code divides it among the atoms, and another division would give other shares.", "zero_of_the_shifts": "The blank only adds HfO₂ to HfO₂, which should shift nothing, yet its vacuum step lies 0.26 ± 0.05 V from that of the stack with no layer, for an unknown cause. So the zero of these shifts is unsure by about that much, and those from the blank were mostly more negative than the measured ones.", "threshold_shift_of_all_cells_V": {"mean": -0.633, "standard_error": 0.081, "cells": 126, "mean_from_the_stack_with_no_layer": -0.372}, "r2SCAN": {"vacuum_step_hafnia_less_silica_eV": -1.013, "slab_gap_eV": 4.05, "highest_filled_state_shares": {"O": 0.94, "Si": 0.0, "Hf": 0.04, "Li": 0.01, "Al": 0.01}, "lowest_empty_state_shares": {"O": 0.39, "Si": 0.0, "Hf": 0.61, "Li": 0.0, "Al": 0.0}, "threshold_shift_V": -0.677, "largest_force_left_eV_per_angstrom": 0.112, "dopants": {"Al": {"effective_coordination_number": 3.97, "oxygen_bond_angstrom": 1.775, "share_of_its_oxygens_on_Si": 0.71, "share_of_its_oxygens_on_Hf": 0.43}, "Li": {"effective_coordination_number": 3.04, "oxygen_bond_angstrom": 1.977, "share_of_its_oxygens_on_Si": 0.59, "share_of_its_oxygens_on_Hf": 0.71}}, "Si_O_Si_bridges": 42, "oxygens_on_one_Si": 12, "O_O_bonds": 0}, "structure_from_the_learned_potentials": {"cell_angstrom": [10.5, 10.5, 28.0], "elements": "O O O O O O O O O Si O O Si Si O Si Si Si O O O O O O O Si O O O O O Si O O O O O O O O O O Si Si Si O Si O O O Si O O O Si Si O O Si Si Si O Si O Si Si O O Si O Si Si O Hf O O O O O O O Hf Hf O O O Hf Hf O Hf O O O Hf Hf O Hf O O O Hf O O O O O O Hf O O O O Hf O O Hf O Hf Hf O O O O Hf O Hf O O O O O Hf O Hf Hf O Hf Hf O Hf O Hf O O O O Li O Li Li O Al Li Li O Al O Li", "tags": "10010001001010111010110111011000110111100011001000000010111011111011000022212112122111212112221111111212121121222111112212211211122222122122212211111111111111", "positions_angstrom": [[2.212, 2.494, 10.418], [7.977, 2.748, 7.029], [0.426, 9.484, 7.612], [1.609, 9.166, 14.677], [2.584, 2.646, 5.902], [4.185, 0.449, 6.363], [9.515, 9.741, 5.425], [1.543, 5.575, 10.015], [2.039, 4.202, 7.928], [7.746, 1.691, 8.225], [0.957, 0.325, 10.3], [6.371, 1.012, 7.768], [2.319, 1.083, 9.71], [0.568, 9.525, 5.985], [5.456, 4.562, 13.096], [5.309, 5.019, 9.82], [1.137, 5.809, 11.594], [9.56, 9.828, 8.399], [6.357, 0.289, 10.422], [1.297, 8.131, 5.488], [8.556, 5.846, 10.385], [3.68, 0.178, 10.015], [8.597, 4.931, 5.788], [0.017, 9.537, 12.419], [7.661, 2.346, 9.682], [3.856, 2.536, 14.443], [0.085, 3.268, 6.4], [8.772, 5.668, 13.187], [5.777, 6.197, 10.792], [8.351, 9.051, 7.644], [9.152, 0.88, 8.229], [5.559, 10.349, 7.021], [4.301, 2.236, 12.891], [0.513, 4.393, 12.167], [2.138, 6.81, 7.664], [10.446, 6.926, 11.673], [9.518, 9.29, 9.916], [6.778, 2.365, 12.112], [2.42, 6.093, 12.499], [9.245, 4.48, 8.372], [2.243, 1.184, 8.054], [7.773, 6.522, 7.739], [8.85, 6.56, 11.817], [6.045, 7.508, 11.665], [9.147, 3.828, 6.864], [1.614, 5.299, 5.605], [5.388, 3.229, 12.18], [8.038, 7.598, 5.402], [1.598, 0.23, 5.652], [6.657, 4.666, 8.999], [1.607, 3.85, 6.41], [4.051, 5.562, 8.922], [10.165, 6.702, 6.768], [6.602, 9.758, 5.881], [7.416, 1.399, 10.972], [1.216, 6.734, 6.328], [5.127, 2.91, 15.333], [7.674, 7.716, 11.869], [5.095, 9.884, 9.856], [2.69, 1.112, 6.485], [5.31, 5.89, 14.033], [5.457, 7.236, 13.14], [10.122, 10.285, 11.059], [5.2, 8.66, 10.912], [0.475, 10.052, 13.891], [8.066, 5.465, 8.919], [4.927, 3.704, 10.698], [8.88, 0.821, 11.407], [8.619, 6.443, 6.366], [5.19, 9.317, 8.253], [2.451, 5.576, 8.676], [8.099, 9.102, 6.032], [5.496, 3.993, 20.78], [4.026, 7.493, 22.168], [2.73, 2.246, 22.543], [4.545, 4.344, 17.749], [5.173, 9.243, 22.593], [6.721, 2.234, 19.006], [7.006, 3.872, 16.996], [8.025, 3.994, 20.59], [1.564, 3.847, 16.807], [6.612, 5.743, 21.071], [1.362, 2.246, 21.068], [1.523, 2.256, 19.042], [3.061, 1.39, 15.227], [1.126, 0.595, 16.832], [1.363, 9.245, 21.066], [0.403, 5.744, 16.992], [10.424, 2.243, 22.594], [2.419, 0.518, 18.442], [7.035, 7.609, 16.917], [2.731, 9.248, 22.54], [2.729, 5.749, 22.542], [4.026, 0.493, 22.17], [8.484, 4.055, 18.409], [3.887, 9.553, 18.264], [2.74, 3.798, 18.431], [2.55, 3.564, 14.221], [0.784, 5.616, 14.79], [3.818, 1.938, 18.046], [5.537, 9.099, 17.135], [2.776, 7.495, 20.583], [1.448, 9.211, 18.91], [5.171, 5.742, 22.593], [4.568, 9.085, 15.525], [7.98, 5.746, 22.547], [9.16, 2.168, 18.114], [5.594, 2.414, 17.253], [0.246, 3.996, 20.781], [6.917, 9.198, 18.981], [0.247, 7.495, 20.78], [10.424, 9.245, 22.593], [9.277, 7.494, 22.173], [9.312, 9.504, 18.005], [1.74, 7.554, 16.81], [5.91, 5.725, 17.14], [9.774, 9.901, 15.001], [0.296, 9.125, 16.538], [4.025, 3.992, 22.171], [8.026, 0.495, 20.589], [7.019, 5.778, 18.844], [7.982, 2.246, 22.548], [8.027, 7.494, 20.589], [1.108, 2.213, 15.445], [1.898, 5.731, 18.752], [6.613, 2.245, 21.073], [4.577, 7.156, 17.682], [10.03, 3.14, 14.587], [9.658, 7.387, 16.62], [2.776, 0.495, 20.584], [5.498, 0.495, 20.781], [9.278, 0.493, 22.172], [0.247, 0.495, 20.777], [1.361, 5.746, 21.067], [2.84, 7.687, 18.477], [5.172, 2.244, 22.598], [6.614, 9.244, 21.07], [8.035, 0.571, 18.476], [5.5, 7.494, 20.78], [9.276, 3.994, 22.175], [7.982, 9.247, 22.546], [8.404, 7.6, 18.409], [2.773, 3.995, 20.586], [10.423, 5.745, 22.596], [6.504, 0.529, 17.031], [0.959, 1.091, 13.706], [3.133, 7.855, 15.275], [9.637, 5.874, 18.732], [1.692, 2.576, 12.257], [8.074, 6.964, 15.289], [9.357, 4.593, 16.646], [2.392, 5.35, 14.094], [8.399, 3.442, 15.579], [0.906, 3.617, 9.778], [3.864, 5.98, 14.808], [10.14, 4.66, 13.736], [6.436, 5.835, 15.175], [3.296, 10.135, 14.745]]}, "structure_after_r2SCAN": {"cell_angstrom": [10.5, 10.5, 28.0], "elements": "O O O O O O O O O Si O O Si Si O Si Si Si O O O O O O O Si O O O O O Si O O O O O O O O O O Si Si Si O Si O O O Si O O O Si Si O O Si Si Si O Si O Si Si O O Si O Si Si O Hf O O O O O O O Hf Hf O O O Hf Hf O Hf O O O Hf Hf O Hf O O O Hf O O O O O O Hf O O O O Hf O O Hf O Hf Hf O O O O Hf O Hf O O O O O Hf O Hf Hf O Hf Hf O Hf O Hf O O O O Li O Li Li O Al Li Li O Al O Li", "tags": "10010001001010111010110111011000110111100011001000000010111011111011000022212112122111212112221111111212121121222111112212211211122222122122212211111111111111", "positions_angstrom": [[2.154, 2.529, 10.404], [7.977, 2.748, 7.029], [0.426, 9.484, 7.612], [1.557, 9.357, 14.652], [2.584, 2.646, 5.902], [4.185, 0.449, 6.363], [9.515, 9.741, 5.425], [1.519, 5.595, 9.991], [2.039, 4.202, 7.928], [7.746, 1.691, 8.225], [0.939, 0.338, 10.27], [6.371, 1.012, 7.768], [2.296, 1.115, 9.706], [0.568, 9.525, 5.985], [5.438, 4.645, 13.059], [5.314, 5.045, 9.808], [1.097, 5.9, 11.552], [9.56, 9.828, 8.399], [6.335, 0.324, 10.412], [1.297, 8.131, 5.488], [8.546, 5.857, 10.379], [3.671, 0.236, 10.004], [8.597, 4.931, 5.788], [-0.009, 9.618, 12.419], [7.646, 2.37, 9.667], [3.778, 2.673, 14.401], [0.085, 3.268, 6.4], [8.732, 5.808, 13.152], [5.79, 6.245, 10.743], [8.351, 9.051, 7.644], [9.152, 0.88, 8.229], [5.559, 10.349, 7.021], [4.246, 2.325, 12.87], [0.462, 4.505, 12.15], [2.138, 6.81, 7.664], [10.419, 7.031, 11.59], [9.5, 9.313, 9.921], [6.74, 2.412, 12.098], [2.384, 6.21, 12.443], [9.245, 4.48, 8.372], [2.243, 1.184, 8.054], [7.773, 6.522, 7.739], [8.828, 6.659, 11.766], [6.031, 7.568, 11.601], [9.147, 3.828, 6.864], [1.614, 5.299, 5.605], [5.36, 3.29, 12.172], [8.038, 7.598, 5.402], [1.598, 0.23, 5.652], [6.657, 4.666, 8.999], [1.607, 3.85, 6.41], [4.051, 5.562, 8.922], [10.165, 6.702, 6.768], [6.602, 9.758, 5.881], [7.387, 1.44, 10.966], [1.216, 6.734, 6.328], [5.044, 3.091, 15.274], [7.654, 7.813, 11.765], [5.072, 9.93, 9.836], [2.69, 1.112, 6.485], [5.269, 5.986, 13.98], [5.433, 7.308, 13.066], [10.098, 10.332, 11.044], [5.154, 8.694, 10.865], [0.422, 10.225, 13.864], [8.066, 5.465, 8.919], [4.907, 3.747, 10.688], [8.852, 0.866, 11.387], [8.619, 6.443, 6.366], [5.19, 9.317, 8.253], [2.451, 5.576, 8.676], [8.099, 9.102, 6.032], [5.389, 4.222, 20.702], [3.92, 7.723, 22.09], [2.624, 2.476, 22.465], [4.456, 4.554, 17.683], [5.066, 9.472, 22.515], [6.598, 2.439, 18.937], [6.909, 4.075, 16.94], [7.919, 4.224, 20.512], [1.484, 4.05, 16.73], [6.506, 5.972, 20.993], [1.255, 2.476, 20.99], [1.427, 2.484, 18.968], [2.982, 1.541, 15.198], [1.022, 0.815, 16.782], [1.256, 9.474, 20.987], [0.315, 5.954, 16.941], [10.317, 2.472, 22.516], [2.327, 0.744, 18.373], [6.948, 7.815, 16.834], [2.625, 9.477, 22.462], [2.623, 5.979, 22.464], [3.919, 0.723, 22.092], [8.384, 4.282, 18.343], [3.781, 9.771, 18.155], [2.645, 4.016, 18.361], [2.481, 3.704, 14.156], [0.733, 5.782, 14.728], [3.709, 2.164, 17.967], [5.447, 9.308, 17.04], [2.67, 7.724, 20.505], [1.346, 9.432, 18.819], [5.064, 5.972, 22.515], [4.521, 9.249, 15.41], [7.874, 5.976, 22.469], [9.046, 2.394, 18.07], [5.495, 2.62, 17.194], [0.139, 4.225, 20.703], [6.809, 9.42, 18.903], [0.14, 7.725, 20.702], [10.318, 9.474, 22.515], [9.17, 7.724, 22.095], [9.204, 9.722, 17.948], [1.664, 7.752, 16.737], [5.813, 5.928, 17.074], [9.711, 10.105, 14.964], [0.217, 9.326, 16.506], [3.918, 4.222, 22.093], [7.92, 0.724, 20.51], [6.914, 6.005, 18.772], [7.876, 2.476, 22.47], [7.921, 7.723, 20.511], [1.03, 2.392, 15.404], [1.793, 5.949, 18.678], [6.507, 2.475, 20.995], [4.486, 7.37, 17.611], [9.94, 3.298, 14.57], [9.575, 7.6, 16.558], [2.669, 0.725, 20.506], [5.391, 0.725, 20.703], [9.172, 0.723, 22.094], [0.141, 0.724, 20.699], [1.255, 5.976, 20.989], [2.752, 7.909, 18.4], [5.066, 2.473, 22.52], [6.507, 9.474, 20.992], [7.932, 0.789, 18.402], [5.393, 7.723, 20.702], [9.169, 4.224, 22.096], [7.875, 9.477, 22.468], [8.298, 7.823, 18.337], [2.667, 4.225, 20.508], [10.317, 5.975, 22.517], [6.413, 0.744, 16.951], [0.884, 1.267, 13.641], [3.065, 8.032, 15.196], [9.544, 6.1, 18.676], [1.604, 2.67, 12.23], [8.0, 7.148, 15.254], [9.259, 4.821, 16.584], [2.338, 5.491, 14.043], [8.3, 3.644, 15.535], [0.861, 3.658, 9.756], [3.82, 6.102, 14.747], [10.085, 4.803, 13.714], [6.388, 5.99, 15.125], [3.25, 10.307, 14.634]]}, "run_times": ["melt and quench of 2 cells with the learned potential PET-MAD, 64 runs (158 atoms): 1,994 to 8,509 s each on 4 vCPUs (AMD EPYC, Intel Xeon).", "r²SCAN relaxation, 126 runs (158 atoms): 89 to 1,089 s each on 16 vCPUs (AMD EPYC, Intel Xeon).", "HSE06 single point, 4 runs (158 atoms): 384 to 628 s each on 16 vCPUs (AMD EPYC, Intel Xeon)."]}